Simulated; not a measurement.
{"formula": "Rb2Si4O9", "space_group": "P6_3/m", "property": "Bader charges", "method": {"name": "r²SCAN, with Bader's analysis of the density", "program": "our DFT code", "known_error": "In our tests on over 100 crystals, our DFT code's and VASP's mean charges of an element differed by 0.01 e in the median, and by about 0.3 e at most, in perchlorates, where our DFT code's match a calculation with all the electrons."}, "notes": ["A Bader charge is not an oxidation state: in a salt it's usually smaller, and in an alloy it also counts how the atoms share the space.", "Our own script averages the atoms' charges, and gives any maximum of the density on a bond between two like atoms of a non-metal or metalloid to those atoms.", "The remaining notes are on the crystal's structure and ground state.", "The gap in r²SCAN is typically 20 to 30% too narrow, by our tests."], "caution": "The crystal's structure or ground state is in some doubt; see the notes after the results.", "values": {"mean_charges_e": {"Rb": 0.88, "Si": 3.34, "O": -1.68}, "mean_basin_volumes_Å3": {"Rb": 23.1, "Si": 2.7, "O": 14.6}}, "structure": {"cell": {"a": 6.741, "c": 9.555}, "sites": [["Rb", "4f", "1/3", "2/3", 0.0591], ["Si", "2b", 0, 0, 0], ["Si", "6h", 0.3671, 0.1406, 0.25], ["O", "6h", 0.5009, 0.4232, 0.25], ["O", "12i", 0.0376, 0.8038, 0.6065]], "relaxed_in": "r²SCAN", "starting_structure": "a calculated one from the Materials Cloud three-dimensional crystals database, as copied in the data set Massive Atomic Diversity"}, "ground_state": {"method": "r²SCAN", "program": "our DFT code", "energy_above_hull_meV_per_atom": 6, "magnetic_order": "none"}, "notes_on_the_results": {"notes": ["The remaining notes are on the crystal's structure and ground state.", "The crystal lies 6 meV per atom above another structure of this formula, one built by analogy with a form of K₂Si₄O₉, in space group P-1."]}, "run_times": {"this_property": ["Our DFT code, r²SCAN single point with Bader charges (30 atoms, 144 k-points): 15 s on 16 vCPUs (AMD EPYC)."]}}